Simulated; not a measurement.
{"material": "amorphous Si₅₅Y₄₀B₅ oxynitride with 43% N", "nominal_atomic_percent": {"B": 2.03, "N": 25.53, "O": 33.84, "Si": 22.35, "Y": 16.25}, "how_its_cells_were_made": "The learned potential PET-MAD-S 1.6 cooled 6 melts of about 100 atoms (starting temperature 4100 to 4500 K) at 110 to 120 K/ps, with its pressure corrected to DFT's, to 45% of their starting temperature, and then to 300 K in a few ps. VASP, in r²SCAN+rVV10 without spin, then relaxed each glass's atoms and volume at 0 K. Springs kept the hot anions from pairing. So fast a quench leaves more disorder than a real glass has, and the composition may really crystallise or unmix.", "caution": "Some of these results are doubtful; see the notes after them.", "cell": "Number 6 of 6. One cell's values scatter about the glass's.", "atoms_in_the_cell": {"B": 2, "N": 26, "O": 34, "Si": 23, "Y": 16}, "structure": {"method": "A learned potential's quench, last relaxed in r²SCAN+rVV10 by our DFT code.", "cubic_cell_side_angstrom": 10.928, "positions_angstrom": {"B": [[0.5, 8.59, 8.13], [10.38, 6.03, 5.81]], "N": [[0.56, 5.36, 5.95], [6.75, 5.14, 7.72], [0.27, 0.03, 6.16], [3.02, 0.52, 6.82], [0.34, 8.18, 9.51], [1.79, 8.8, 7.45], [6.9, 8.7, 4.32], [2.92, 7.54, 10.34], [7.78, 0.37, 5.15], [4.33, 7.52, 4.63], [7.32, 2.98, 5.89], [3.88, 6.26, 7.58], [9.79, 8.85, 0.96], [9.32, 6.91, 5.8], [6.22, 7.49, 10.07], [8.81, 6.79, 9.91], [10.13, 8.96, 7.38], [4.25, 2.95, 1.39], [4.97, 4.57, 5.68], [6.67, 4.9, 0.06], [0.33, 6.54, 0.47], [4.14, 8.1, 1.73], [9.86, 3.72, 0.72], [1.51, 5.61, 8.91], [5.86, 3.4, 3.37], [5.14, 9.78, 6.26]], "O": [[3.94, 4.75, 9.89], [0.52, 2.78, 9.72], [2.66, 9.82, 4.99], [7.13, 2.2, 0.63], [10.15, 5.78, 2.66], [1.09, 1.51, 0.95], [8.06, 10.45, 2.54], [2.88, 10.1, 10.65], [1.47, 1.71, 4.34], [2.24, 6.8, 3.33], [2.96, 3.62, 7.8], [7.31, 9.89, 0.15], [7.26, 9.33, 8.4], [0.45, 0.09, 8.84], [9.88, 2.24, 5.28], [1.6, 9.12, 1.52], [9.43, 9.17, 4.36], [8.19, 2.3, 3.29], [1.02, 2.5, 6.77], [3.1, 3.62, 3.63], [9.43, 0.45, 0.34], [7.44, 5.15, 4.22], [4.46, 5.64, 2.53], [6.81, 2.36, 8.52], [8.97, 0.63, 7.98], [7.71, 6.69, 1.53], [6.05, 7.29, 6.56], [0.62, 8.16, 4.97], [8.97, 3.67, 8.17], [4.61, 0.24, 1.28], [5.2, 10.0, 9.71], [4.32, 0.98, 4.4], [1.28, 4.16, 1.25], [4.03, 1.37, 9.78]], "Si": [[10.04, 7.62, 10.68], [0.4, 1.62, 5.52], [7.42, 6.4, 10.84], [2.96, 8.66, 0.72], [1.83, 10.2, 6.38], [7.44, 3.61, 7.54], [3.08, 5.08, 8.56], [1.41, 6.84, 10.02], [3.96, 10.76, 5.51], [6.6, 9.1, 9.88], [8.33, 1.97, 4.86], [3.84, 7.14, 3.08], [5.38, 5.7, 6.87], [10.14, 8.45, 5.7], [10.81, 5.09, 1.32], [6.36, 4.06, 4.84], [10.29, 10.73, 7.63], [5.58, 8.38, 5.33], [0.48, 2.95, 0.43], [4.41, 3.97, 2.71], [8.65, 10.11, 1.03], [4.27, 0.06, 10.68], [7.96, 9.97, 4.15]], "Y": [[2.75, 1.68, 2.49], [4.69, 6.24, 0.35], [6.88, 0.33, 7.23], [3.22, 2.88, 5.63], [7.95, 7.17, 7.85], [3.96, 8.41, 8.35], [0.14, 4.19, 7.86], [0.42, 7.79, 2.73], [0.48, 10.4, 0.04], [2.33, 6.92, 5.64], [6.17, 1.38, 2.46], [2.19, 1.64, 8.6], [8.14, 6.97, 3.6], [5.41, 3.16, 10.38], [7.81, 4.12, 1.96], [8.72, 2.24, 10.03]]}}, "density": {"method": "The volume that VASP's r²SCAN+rVV10 gave after the learned potential's quench.", "known_error": "It was 4% from the measured density (root mean square) in 45 oxide glasses and dense films.", "g_per_cm3": 3.82}, "thermal_conductivity": {"method": "Calculated by the harmonic theory of Allen and Feldman, in r²SCAN+rVV10 without spin, by our plane-wave PAW DFT code. That relaxed the cell's atoms again at its volume, to 0.003 eV/Å, and found its force constants by perturbation theory, at 500 eV and Γ. They were interpolated to 4×4×4 wavevectors, with the long-ranged forces of the Born charges. A mode's diffusivity sums its couplings to the others by the heat flux, and we gave that sum's delta function a Gaussian's standard deviation of 1.4 meV, which is four spacings of the lower half of the modes. The modes have Bose–Einstein statistics, and the structure is frozen at every temperature. Anharmonicity, the long free paths of sound waves, any electrons' heat and a film's interfaces are left out.", "known_error": "It usually reads low, and it failed its check on films. For about 55 bulk oxide glasses at room temperature, it gave a median 0.8 of the measured value, and 0.65 to 1.1 for eight in ten. About a quarter of those were measured as diffusivities, which we multiplied by our own heat capacities. For 19 oxide and nitride films the median was 0.8 too, but that range was 0.5 to 1.6, and it predicted the changes between one laboratory's films no better than assuming none. In–Zn and In–Ga–Zn oxides read 0.45 to 0.75, and no oxide of Hf or Zr could be checked. Other temperatures are nearly unchecked, and the cold values can be much lower still, as Si₃N₄'s was at 100 K.", "at_300_k_w_per_m_k": 0.773, "along_x_y_and_z_at_300_k_w_per_m_k": [0.782, 0.778, 0.76], "by_temperature_w_per_m_k": {"100 K": 0.389, "150 K": 0.538, "200 K": 0.642, "250 K": 0.717, "300 K": 0.773, "400 K": 0.849, "500 K": 0.895, "600 K": 0.925}}, "dielectric_response": {"method": "Perturbation theory in r²SCAN+rVV10 by our DFT code, on a shifted 2×2×2 mesh, with the ions' part from the harmonic modes at Γ. One soft mode can dominate that part in a cell.", "known_error": "These weren't themselves checked against measurements. In 356 oxide cells both constants were a median 2% above those of a method in VASP, whose static constant erred by about 25% against measured oxides. That one was 1.6 to 1.8 times too high for five of nine films with much La or Zr, and only 0.4 to 0.6 of the four highest measured constants, those of Nb₂O₅, SrTa₂O₆, LaLuO₃ and a bismuth borate.", "electronic_dielectric_constant": 3.7, "static_dielectric_constant": 11.4, "mean_born_charges_e": {"B": 1.68, "N": -2.41, "O": -2.12, "Si": 3.16, "Y": 3.67}}, "notes_on_the_results": {"caution": ["In this cell, as last relaxed in r²SCAN+rVV10 by our DFT code, boron has only two neighbours within 2 Å at 1 of 2 sites. The learned potential's fast quench often leaves such atoms, which a real glass needn't have. In r²SCAN+rVV10, cells with them typically have a harmonic mode at 1,800 to 2,100 cm⁻¹, which cells without them lack."]}, "run_times": ["r²SCAN+rVV10 relaxation, perturbation theory with a field and Allen–Feldman sums in our DFT code (101 atoms): 505 s on 16 vCPUs (AMD EPYC)."]}